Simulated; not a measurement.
{"formula": "Mn3Fe", "space_group": "I4/mmm", "property": "orbital make-up of the electronic states", "method": {"name": "r²SCAN, with Löwdin's projections of the states", "program": "our DFT code", "known_error": "In our tests on 61 crystals, our DFT code and VASP agreed within 0.05 eV on a centre and 1 point on a share nine times in ten, but another choice of orbitals often changes a share by 10 to 60% of itself, and typically moves a centre by 0.1 eV, or by 0.3 for an early metal's d and 0.7 for a metal's p."}, "notes": ["Our DFT code projects the states on free atoms' orbitals, made orthogonal by Löwdin's method, and our own script averages over energy, so counts and shares are approximate.", "A shell's centre is the mean energy of the middle 80% of its filled states, over all its element's atoms, and its marks are the means around their 10% and 90% points. Its count includes its share of the bonds, so a formally empty shell has one too.", "Energies are from the Fermi level, and states are counted down to −12 eV. A shell may have gaps between its marks, so its centre is a mean and needn't be a level. Weight in a distant band can pull a mark far out, and the centre too.", "Densities of states are of both spins, and are converged to about 5%, except beside narrow peaks and in dips. Those at the Fermi level are averaged over about 0.1 eV, so beside a steep edge they take in its tail.", "The rest of the states lies in shells that aren't named, such as most elements' outer s, or in no orbital, as between the atoms. Most metals' empty p shells aren't projected on, so their neighbours' counts and shares take in part of that weight.", "The remaining notes are on the crystal's structure and ground state.", "r²SCAN puts the magnetic metals Cr, Fe and Co too low in energy beside many of their compounds, so one that has been made can seem unstable, most of all where that element is among its competing phases.", "r²SCAN can give a metal moments that are too large, or that the real one lacks, and can choose the wrong order.", "r²SCAN's large moments on Mn made several metals' volumes over 5% too large in our tests."], "caution": "The crystal's structure or ground state is in some doubt; see the notes after the results.", "values": {"filled_shells": {"Mn 3d": {"electrons_per_atom": 5.6, "centre_eV": -3.11, "lower_mark_eV": -4.6, "upper_mark_eV": -1.1}, "Fe 3d": {"electrons_per_atom": 6.8, "centre_eV": -2.33, "lower_mark_eV": -4.3, "upper_mark_eV": -0.7}}, "states_at_the_fermi_level_per_eV_per_atom": 0.5, "mean_states_per_eV_per_atom_in_ranges_from_the_fermi_level": {"−1.5 to 0 eV": 0.99, "−0.3 to 0 eV": 0.41, "0 to 0.3 eV": 0.58, "0 to 1.5 eV": 1.06}, "shares_at_the_fermi_level_percent": {"Mn 3d": 56, "Fe 3d": 24, "the rest": 19}, "states_at_the_fermi_level_per_eV_per_atom_of_its_element": {"Mn 3d": 0.38, "Fe 3d": 0.49}}, "structure": {"cell": {"a": 3.84, "c": 14.484}, "sites": [["Mn", "4c", 0, 0.5, 0], ["Mn", "4d", 0, 0.5, 0.25], ["Mn", "4e", 0, 0, 0.1264], ["Fe", "4e", 0, 0, 0.378]], "relaxed_in": "r²SCAN", "starting_structure": "a calculated one from the Alexandria database"}, "ground_state": {"method": "r²SCAN", "program": "our DFT code", "energy_above_hull_meV_per_atom": 57, "magnetic_order": "ferrimagnetic", "kind_of_order_is_decided_in_this_method": false}, "notes_on_the_results": {"notes": ["Within 1.5 eV of the Fermi level the density of states, per eV and atom and averaged over about 0.1 eV, is highest (1.59) at +0.70 eV. Within 1.5 eV of the Fermi level it is lowest (0.38) at −0.25 eV.", "The remaining notes are on the crystal's structure and ground state.", "Another structure of this formula, one built by analogy with a form of FeNi₃, in space group P4/mmm, lies 8 meV per atom below the crystal.", "The magnetic order is undecided, since the lowest states are too close to rank with confidence."]}, "run_times": {"this_property": ["Our DFT code, r²SCAN single point with density of states (8 atoms, 10×10×10 k-mesh, 18×18×18 k-mesh for the density of states, spin-polarised): 42 s on 16 vCPUs (AMD EPYC)."]}}